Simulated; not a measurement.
{"material": "amorphous In₃₈Zn₃₆Ga₂₆ oxide", "family": "amorphous oxide semiconductors", "design": {"base": "In", "second": "Zn", "second_percent": 36, "third": "Ga", "third_percent": 26, "fourth": null, "fourth_percent": 0}, "nominal_atomic_percent": {"Ga": 11.21, "In": 16.38, "O": 56.9, "Zn": 15.52}, "method": "One cell of this glass, which learned potentials quenched from the melt and DFT then relaxed. One cell's values scatter about the glass's. Springs kept the hot anions from pairing. So fast a quench leaves more disorder than a real glass has, and the composition may really crystallise or unmix. VASP then calculated the cells in r²SCAN+rVV10 at one k-point, without spin. A cell counts as relaxed if no force is over 0.15 eV/Å. A learned potential proposes how the ions follow a strain or a field, and directions in which it slides are pinned. That can leave one cell's modulus a fifth too high. The moduli are Voigt's averages, an upper bound. Neighbours are counted within 1.32 times the cation's usual distance to its three nearest anions, and their means are over the cations. The mean bond length averages each kind of bond's median. The formation energy is from the elements' crystals and molecules, whose runs had their own cutoff and k-meshes, with no correction. The electrons' responses are plain r²SCAN's. The spectrum is of independent electrons on a finer mesh, with the empty bands raised by HSE06's shift. Tauc's line is fitted where α is 30,000 to 200,000 per cm, and no gap is given where it ends well below the cells' lowest transitions. The index is at 633 nm, from ε∞ in a finite field, with that spectrum's dispersion.", "check_against_measurements": {"summary": "Against measurements on dense films and bulk glasses of oxides and oxynitrides, this method's mean error, and its root-mean-square error in a change, were: density 1% low and 5% (45 cases); Young's modulus 18% low and 21% (29 cases); index 1% high and 3% (34 cases); dielectric constant κ 3% low and 37% (76 cases); Tauc gap 13% low and 23% (31 cases, and 1 with no value). Over amorphous materials of all sorts, they were 1% high and 2% for 50 bond lengths, and 1% high and 13% for 53 coordination numbers. No formation energy or thermal conductivity was compared.", "properties": {"density": {"bar": "met", "least_change_taken_as_resolved": "12%"}, "Young's modulus": {"bar": "missed, with an error in a change of 21% (23% among films), against a bar of 11% and 64% for predicting no change", "least_change_taken_as_resolved": "26%"}, "refractive index": {"bar": "missed, with an error in a change of 4.1% among films, against a bar of 3.5% and 19% for predicting no change", "least_change_taken_as_resolved": "7%"}, "dielectric constant κ": {"bar": "missed, with an error in a change of 37% (45% among films), against a bar of 15% and 90% for predicting no change", "least_change_taken_as_resolved": "57%"}, "mean bond length": {"bar": "missed, with an error in a change of 2.7% among films, against a bar of 2% and 22% for predicting no change", "least_change_taken_as_resolved": "4%"}, "mean coordination number": {"bar": "missed, with an error in a change of 13% (15% among films), against a bar of 10% and 69% for predicting no change", "least_change_taken_as_resolved": "17%"}}}, "atoms_in_the_cell": {"Ga": 11, "In": 17, "O": 58, "Zn": 16}, "density_g_per_cm3": 5.894, "youngs_modulus_gpa": 105.337, "mean_coordination": 4.795, "mean_bond_length_angstrom": 2.035, "formation_energy_ev_per_atom": -1.748, "bulk_modulus_gpa": 102.412, "shear_modulus_gpa": 39.643, "failures": [], "structure_from_the_learned_potential": {"cubic_cell_side_angstrom": 10.997, "positions_angstrom": {"Ga": [[9.594, 4.146, 0.08], [1.453, 5.118, 4.66], [0.159, 7.242, 2.971], [2.78, 0.603, 2.557], [2.578, 9.647, 9.466], [9.217, 7.389, 0.429], [1.119, 0.646, 7.743], [6.585, 0.72, 7.925], [9.384, 2.273, 8.927], [7.087, 9.98, 5.2], [6.13, 4.972, 3.354]], "In": [[1.429, 6.93, 10.369], [10.274, 9.68, 8.97], [9.288, 4.489, 3.711], [0.758, 4.003, 7.898], [3.989, 2.555, 7.989], [1.327, 3.756, 1.379], [8.521, 0.034, 0.246], [6.164, 10.852, 2.536], [4.847, 8.139, 8.226], [10.178, 10.816, 3.166], [9.918, 8.878, 5.887], [9.674, 1.398, 5.945], [6.216, 6.328, 0.454], [4.422, 5.323, 5.757], [4.071, 10.718, 6.183], [6.326, 2.99, 0.015], [1.805, 7.418, 7.296]], "O": [[8.352, 2.894, 10.485], [1.467, 10.314, 2.985], [8.988, 8.969, 10.507], [1.947, 7.495, 2.96], [10.771, 10.531, 7.103], [5.211, 1.446, 6.742], [2.531, 6.108, 5.785], [7.664, 5.808, 4.046], [8.024, 8.263, 5.36], [3.369, 1.439, 4.106], [2.239, 4.572, 3.086], [6.502, 4.445, 1.647], [5.457, 1.782, 9.335], [6.386, 9.017, 3.622], [0.132, 3.19, 10.604], [1.682, 0.278, 9.458], [8.808, 3.168, 5.162], [10.954, 7.402, 1.051], [9.122, 5.834, 10.416], [6.398, 7.267, 9.384], [3.229, 6.83, 8.89], [1.991, 1.778, 1.348], [8.247, 10.636, 2.237], [9.83, 0.647, 9.717], [1.011, 8.574, 9.002], [6.486, 1.046, 0.779], [3.176, 9.31, 7.599], [5.563, 3.862, 4.702], [10.798, 5.861, 4.165], [2.5, 3.539, 8.943], [2.348, 5.349, 0.366], [4.839, 4.429, 7.549], [5.363, 7.172, 6.339], [9.217, 8.139, 7.897], [2.247, 8.799, 0.174], [8.876, 10.657, 5.114], [0.035, 1.322, 4.372], [9.998, 8.601, 3.444], [7.747, 5.573, 7.363], [7.769, 7.267, 1.496], [9.629, 4.047, 8.283], [4.43, 9.575, 9.928], [0.532, 6.04, 8.453], [0.837, 8.271, 5.686], [7.164, 10.609, 9.384], [2.561, 1.175, 6.771], [10.641, 10.887, 1.065], [3.778, 9.411, 4.695], [5.466, 4.738, 10.193], [6.19, 10.031, 6.911], [6.26, 0.542, 4.452], [1.2, 3.707, 5.809], [8.09, 1.808, 7.542], [10.925, 2.04, 7.646], [4.21, 10.678, 1.722], [4.74, 6.172, 3.729], [4.523, 7.152, 1.183], [10.144, 4.239, 1.859]], "Zn": [[8.217, 3.819, 6.83], [7.25, 6.663, 5.906], [3.216, 6.163, 2.266], [7.616, 8.734, 8.962], [0.647, 1.222, 10.948], [2.005, 8.933, 4.296], [9.453, 6.127, 8.441], [3.52, 5.026, 9.704], [8.035, 7.951, 3.301], [5.41, 0.111, 10.422], [1.747, 2.018, 4.999], [5.172, 2.05, 4.765], [6.222, 5.397, 8.498], [4.044, 8.926, 0.933], [4.941, 7.968, 4.392], [0.902, 9.438, 1.307]]}}, "structure_relaxed_by_dft": {"cubic_cell_side_angstrom": 10.975, "positions_angstrom": {"Ga": [[9.57, 4.13, 0.076], [1.444, 5.114, 4.646], [0.157, 7.225, 2.965], [2.784, 0.581, 2.553], [2.586, 9.639, 9.442], [9.198, 7.376, 0.43], [1.126, 0.649, 7.724], [6.555, 0.714, 7.938], [9.361, 2.268, 8.907], [7.063, 9.927, 5.223], [6.13, 4.969, 3.334]], "In": [[1.443, 6.922, 10.347], [10.259, 9.665, 8.96], [9.259, 4.462, 3.698], [0.75, 4.005, 7.889], [3.965, 2.536, 7.99], [1.333, 3.747, 1.361], [8.501, 0.068, 0.245], [6.159, 10.825, 2.546], [4.868, 8.202, 8.147], [10.157, 10.803, 3.158], [9.897, 8.867, 5.885], [9.656, 1.404, 5.933], [6.229, 6.311, 0.421], [4.406, 5.311, 5.744], [4.048, 10.742, 6.092], [6.305, 2.986, 0.021], [1.815, 7.421, 7.285]], "O": [[8.332, 2.849, 10.481], [1.452, 10.28, 2.975], [8.981, 8.97, 10.508], [1.955, 7.427, 2.981], [10.761, 10.505, 7.079], [5.207, 1.445, 6.744], [2.516, 6.086, 5.797], [7.664, 5.816, 4.026], [8.014, 8.236, 5.374], [3.387, 1.388, 4.132], [2.24, 4.515, 3.089], [6.516, 4.426, 1.633], [5.428, 1.775, 9.342], [6.389, 8.987, 3.604], [0.149, 3.191, 10.568], [1.715, 0.308, 9.442], [8.758, 3.149, 5.146], [10.946, 7.381, 1.041], [9.052, 5.815, 10.398], [6.368, 7.268, 9.354], [3.248, 6.86, 8.864], [2.034, 1.779, 1.334], [8.237, 10.67, 2.246], [9.827, 0.642, 9.691], [1.014, 8.571, 8.987], [6.462, 1.057, 0.806], [3.158, 9.34, 7.551], [5.599, 3.867, 4.711], [10.754, 5.843, 4.161], [2.489, 3.545, 8.93], [2.359, 5.343, 0.373], [4.814, 4.404, 7.529], [5.346, 7.154, 6.308], [9.199, 8.129, 7.894], [2.253, 8.784, 0.18], [8.841, 10.644, 5.12], [0.031, 1.332, 4.351], [9.975, 8.594, 3.433], [7.723, 5.559, 7.351], [7.743, 7.261, 1.497], [9.598, 4.049, 8.272], [4.439, 9.552, 9.898], [0.531, 6.039, 8.452], [0.823, 8.233, 5.671], [7.158, 10.597, 9.399], [2.558, 1.201, 6.748], [10.622, 10.889, 1.061], [3.767, 9.384, 4.653], [5.459, 4.728, 10.166], [6.144, 9.97, 6.943], [6.181, 0.487, 4.482], [1.168, 3.702, 5.799], [8.06, 1.803, 7.532], [10.899, 2.04, 7.628], [4.218, 10.638, 1.707], [4.712, 6.134, 3.718], [4.55, 7.121, 1.188], [10.128, 4.216, 1.856]], "Zn": [[8.16, 3.796, 6.822], [7.227, 6.631, 5.884], [3.217, 6.119, 2.234], [7.604, 8.718, 8.973], [0.666, 1.22, 10.918], [1.994, 8.898, 4.284], [9.422, 6.122, 8.416], [3.529, 5.039, 9.647], [8.027, 7.909, 3.312], [5.375, 0.115, 10.45], [1.749, 2.029, 4.976], [5.21, 2.07, 4.778], [6.185, 5.409, 8.466], [4.049, 8.881, 0.924], [4.924, 7.942, 4.332], [0.882, 9.419, 1.285]]}}, "run_times": ["melt and quench on the learned potential PET-MAD-S 1.6 (with VASP's single points, to correct its pressure), 6 runs (100 to 102 atoms): 2,002 to 4,830 s each on 16 vCPUs (AMD EPYC, Intel Xeon).", "r²SCAN+rVV10 relaxation in VASP, 6 runs (100 to 102 atoms): 762 to 5,604 s each on 16 vCPUs (AMD EPYC, Intel Xeon).", "r²SCAN response to a field in VASP, 4 runs (100 to 102 atoms): 2,272 to 5,172 s each on 16 vCPUs (AMD EPYC).", "r²SCAN+rVV10 force constants in VASP, 4 runs (100 to 102 atoms): 1,701 to 2,278 s each on 16 vCPUs (AMD EPYC).", "r²SCAN+rVV10 elastic constants in VASP, 6 runs (100 to 102 atoms): 2,651 to 5,317 s each on 16 vCPUs (AMD EPYC, Intel Xeon).", "HSE06 levels in VASP, 4 runs (100 to 102 atoms): 297 to 493 s each on 16 vCPUs (AMD EPYC).", "r²SCAN optical spectrum in VASP, 4 runs (100 to 102 atoms): 1,735 to 2,149 s each on 16 vCPUs (AMD EPYC, Intel Xeon).", "r²SCAN response to a field in VASP (again, by damped steps, as the Born charges had missed their sum rule) (102 atoms): 3,294 s on 16 vCPUs (Intel Xeon)."]}